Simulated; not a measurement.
{"material": "amorphous Ga₀.₆Al₀.₄O₁.₅ on GaN", "family": "amorphous insulators on GaN and silicon carbide", "design": {"channel": "GaN", "host": "Ga", "guest": "Al", "share": 0.4, "nitrogen": 0}, "what": "one cell of amorphous Ga₀.₆Al₀.₄O₁.₅", "formula": "Al20Ga30O75", "method": "Quenched from the melt with the learned potential PET-MAD, which also gave the vibrations, and relaxed with its cell in r²SCAN (our DFT code). The gap with vibrations is from one snapshot, so its difference from the gap at rest is noisy. A gap is at Γ. It passes over one filled level for every 20 anions, and up to as many empty ones that are spread over fewer than ten atoms. The optical permittivity is from r²SCAN in VASP.", "check_against_measurements": {"summary": "Barriers for holes were compared with 18 photoemission values from three groups, mostly of simple oxides on GaN. A change of insulator within one group's values was 0.63 eV off, against 1.03 eV for predicting no change, but among the metal oxides alone it was hardly better than predicting no change. Barriers for electrons failed the same check (1.6 eV off, no better than no change), and oxynitrides, the interface's own dipole and the other properties are unchecked.", "properties": {"barrier for holes": {"bar": "missed, with an error in a change of 0.63 eV, where 0.5 was allowed and predicting no change gives 1.03", "least_change_taken_as_resolved": "0.65 eV"}}, "failed": {"barrier for electrons": "an error in a change of 1.63 eV, against a bar of 0.50 and 1.60 for predicting no change"}}, "known_limit": "Against 12 measured cases on GaN and SiC, ten of this method's conduction edges were within about 0.8 eV, as often high as low. MgO's was about 3 eV too low, and that of an oxide of Al and Ti 1.5 eV too high. So a change in the barrier for electrons between insulators was no better than predicting none.", "caveats": ["By our own rule, a cell is partly crystallised if its cations' strongest Bragg peak is over half a perfect crystal's. Glassy ones have 0.15 to 0.4 of it, and some lie between.", "The hybrid's gaps of these glasses can miss those of real films by about 2 eV either way. Silica's is 9.9 eV against a measured 8.9 (Afanas'ev and Stesmans, 2000), and MgO's barriers on GaN are 2.3 eV for holes and 0.1 for electrons, against a measured 1.2 and 2.8 (Supardan and colleagues, 2019)."], "quench_ps": 14.4, "partly_crystallised": false, "density_g_cm3": 4.156, "optical_permittivity_zz": 3.026, "gap_ev": {"r2scan": 3.304, "hse06": 4.459, "dielectric_dependent_pbe0": 6.019, "dielectric_dependent_pbe0_with_vibrations": 5.778}, "cations": {"Al": {"anions_around": 4.4, "median_bond_angstrom": 1.791}, "Ga": {"anions_around": 4.433, "median_bond_angstrom": 1.891}}, "largest_force_left_ev_angstrom": 0.032, "structure_from_learned_potential": {"lattice_angstrom": [[11.555, 0.0, 0.0], [0.0, 11.555, 0.0], [0.0, 0.0, 11.555]], "sites_fractional": [["Ga", 0.1306, 0.8226, 0.7678], ["O", 0.8554, 0.5461, 0.8747], ["O", 0.372, 0.2851, 0.2602], ["O", 0.0196, 0.011, 0.9913], ["O", 0.0602, 0.8529, 0.6218], ["O", 0.0249, 0.4558, 0.0452], ["O", 0.4017, 0.2452, 0.9695], ["Ga", 0.7835, 0.6571, 0.4543], ["O", 0.6205, 0.658, 0.4197], ["O", 0.7636, 0.386, 0.9934], ["O", 0.3484, 0.1974, 0.4753], ["O", 0.5367, 0.1039, 0.1278], ["O", 0.1622, 0.9329, 0.3924], ["O", 0.0608, 0.2089, 0.104], ["Ga", 0.6211, 0.0735, 0.7876], ["O", 0.7766, 0.7989, 0.3456], ["Ga", 0.6981, 0.5166, 0.8577], ["Al", 0.1667, 0.9512, 0.9681], ["Ga", 0.9237, 0.6896, 0.9114], ["Ga", 0.0275, 0.4482, 0.2096], ["O", 0.9734, 0.6021, 0.2539], ["Ga", 0.4653, 0.8589, 0.5525], ["Ga", 0.1632, 0.5716, 0.046], ["Al", 0.3731, 0.1128, 0.8959], ["Ga", 0.6198, 0.7945, 0.3302], ["Ga", 0.454, 0.2383, 0.1335], ["Al", 0.9486, 0.7166, 0.1556], ["O", 0.5458, 0.7701, 0.6486], ["O", 0.971, 0.326, 0.5992], ["Al", 0.0431, 0.6, 0.3914], ["Al", 0.758, 0.9171, 0.8814], ["Al", 0.6687, 0.4542, 0.0933], ["O", 0.6936, 0.2526, 0.2605], ["O", 0.117, 0.2227, 0.3645], ["Ga", 0.2609, 0.1822, 0.3351], ["Ga", 0.7696, 0.2215, 0.9443], ["Al", 0.1204, 0.5631, 0.7741], ["O", 0.1699, 0.9248, 0.1304], ["O", 0.3295, 0.136, 0.7473], ["O", 0.947, 0.0657, 0.2661], ["Ga", 0.3191, 0.4303, 0.6069], ["O", 0.9225, 0.9359, 0.4694], ["Al", 0.8614, 0.9357, 0.3256], ["O", 0.1863, 0.5498, 0.6335], ["Ga", 0.6838, 0.1158, 0.1743], ["O", 0.0401, 0.6844, 0.0369], ["Al", 0.2997, 0.7034, 0.9084], ["O", 0.9521, 0.6815, 0.4749], ["O", 0.4184, 0.01, 0.5627], ["O", 0.1175, 0.1044, 0.5926], ["Ga", 0.3235, 0.9496, 0.1577], ["Al", 0.5035, 0.654, 0.743], ["O", 0.9154, 0.2679, 0.8956], ["Al", 0.9312, 0.8073, 0.557], ["Al", 0.4094, 0.717, 0.1627], ["O", 0.6208, 0.2363, 0.8696], ["O", 0.9036, 0.3528, 0.2496], ["O", 0.6364, 0.5761, 0.0053], ["O", 0.1898, 0.328, 0.6209], ["Ga", 0.0763, 0.9804, 0.5121], ["O", 0.6543, 0.858, 0.9816], ["O", 0.3128, 0.654, 0.0605], ["Al", 0.5204, 0.3336, 0.9354], ["Ga", 0.759, 0.3867, 0.3351], ["O", 0.7903, 0.7566, 0.5897], ["O", 0.5715, 0.1658, 0.6694], ["O", 0.5508, 0.1638, 0.4198], ["O", 0.6541, 0.6399, 0.7672], ["Ga", 0.2437, 0.8035, 0.3788], ["Al", 0.6968, 0.1666, 0.3896], ["O", 0.7299, 0.0327, 0.313], ["O", 0.5758, 0.4053, 0.4052], ["O", 0.7216, 0.3862, 0.6934], ["O", 0.035, 0.6886, 0.788], ["O", 0.4434, 0.3256, 0.6369], ["Ga", 0.0931, 0.3218, 0.4847], ["O", 0.3436, 0.8162, 0.26], ["O", 0.6727, 0.9211, 0.7509], ["Al", 0.9321, 0.4221, 0.9284], ["O", 0.7821, 0.265, 0.4622], ["Ga", 0.9302, 0.2071, 0.1924], ["O", 0.5727, 0.7345, 0.1875], ["O", 0.2729, 0.7512, 0.7428], ["Ga", 0.5583, 0.542, 0.3295], ["O", 0.5438, 0.3667, 0.0816], ["O", 0.2865, 0.0446, 0.9962], ["O", 0.7603, 0.0687, 0.8786], ["Ga", 0.8203, 0.374, 0.5726], ["O", 0.5493, 0.4367, 0.8281], ["Ga", 0.6748, 0.7195, 0.0637], ["O", 0.4916, 0.017, 0.8702], ["O", 0.8057, 0.493, 0.4574], ["Al", 0.418, 0.1617, 0.6188], ["O", 0.3464, 0.0551, 0.2807], ["O", 0.4526, 0.7281, 0.8715], ["Ga", 0.4514, 0.0424, 0.4039], ["O", 0.4183, 0.5868, 0.2647], ["O", 0.0399, 0.4378, 0.8058], ["O", 0.1112, 0.2053, 0.8157], ["O", 0.1942, 0.81, 0.9281], ["O", 0.9475, 0.8573, 0.2146], ["O", 0.4104, 0.5664, 0.6597], ["O", 0.8296, 0.7124, 0.0624], ["O", 0.1506, 0.9778, 0.8082], ["Ga", 0.2766, 0.5246, 0.3187], ["Al", 0.1797, 0.0996, 0.7275], ["O", 0.6909, 0.5013, 0.2344], ["Ga", 0.4502, 0.3121, 0.4104], ["Al", 0.0684, 0.3182, 0.7195], ["O", 0.8349, 0.7996, 0.8314], ["Al", 0.5846, 0.3217, 0.7138], ["O", 0.0738, 0.4527, 0.3946], ["O", 0.1865, 0.4888, 0.1901], ["O", 0.531, 0.8992, 0.4072], ["Ga", 0.2906, 0.6675, 0.6135], ["O", 0.2202, 0.5676, 0.8894], ["O", 0.4204, 0.856, 0.0698], ["Ga", 0.0295, 0.9854, 0.1562], ["Ga", 0.4994, 0.8722, 0.9367], ["Al", 0.6999, 0.7762, 0.7076], ["O", 0.3395, 0.7707, 0.5063], ["O", 0.1866, 0.6529, 0.3788], ["Ga", 0.0322, 0.1704, 0.954], ["O", 0.81, 0.1517, 0.0867], ["O", 0.3333, 0.4369, 0.4424]]}, "structure_after_r2scan": {"lattice_angstrom": [[11.678, 0.113, -0.232], [0.113, 11.477, 0.186], [-0.232, 0.186, 11.43]], "sites_fractional": [["Ga", 0.1296, 0.8222, 0.7698], ["O", 0.8643, 0.5408, 0.8911], ["O", 0.3649, 0.287, 0.2534], ["O", 0.0153, 0.0048, 0.9868], ["O", 0.0637, 0.8523, 0.6182], ["O", 0.0422, 0.4507, 0.0511], ["O", 0.3953, 0.2501, 0.957], ["Ga", 0.7908, 0.6547, 0.4581], ["O", 0.6296, 0.6576, 0.4277], ["O", 0.7295, 0.3823, 0.9928], ["O", 0.3486, 0.1981, 0.4726], ["O", 0.5334, 0.1133, 0.1201], ["O", 0.1551, 0.9366, 0.3834], ["O", 0.0599, 0.1935, 0.102], ["Ga", 0.6128, 0.069, 0.7817], ["O", 0.7787, 0.7998, 0.3425], ["Ga", 0.7059, 0.5165, 0.883], ["Al", 0.1642, 0.9494, 0.9675], ["Ga", 0.9274, 0.6892, 0.9141], ["Ga", 0.0378, 0.4493, 0.2192], ["O", 0.9781, 0.6024, 0.2578], ["Ga", 0.4691, 0.8543, 0.5576], ["Ga", 0.1714, 0.5743, 0.0515], ["Al", 0.3713, 0.1124, 0.8941], ["Ga", 0.6229, 0.7964, 0.3353], ["Ga", 0.4433, 0.2445, 0.1255], ["Al", 0.9538, 0.719, 0.1573], ["O", 0.5485, 0.7553, 0.6532], ["O", 0.9702, 0.3227, 0.597], ["Al", 0.0486, 0.599, 0.3992], ["Al", 0.7572, 0.9178, 0.882], ["Al", 0.65, 0.4493, 0.1037], ["O", 0.6899, 0.2645, 0.249], ["O", 0.1172, 0.2256, 0.3529], ["Ga", 0.2599, 0.1821, 0.3285], ["Ga", 0.7608, 0.2289, 0.9356], ["Al", 0.1277, 0.5683, 0.7731], ["O", 0.1716, 0.9242, 0.1304], ["O", 0.3206, 0.1298, 0.7434], ["O", 0.9464, 0.0654, 0.2657], ["Ga", 0.3163, 0.4308, 0.6083], ["O", 0.9195, 0.9359, 0.4678], ["Al", 0.8599, 0.9371, 0.3207], ["O", 0.1874, 0.5534, 0.6325], ["Ga", 0.6806, 0.1248, 0.1657], ["O", 0.0439, 0.6856, 0.0407], ["Al", 0.3057, 0.701, 0.9101], ["O", 0.9558, 0.6786, 0.4806], ["O", 0.4207, 0.0075, 0.5632], ["O", 0.1128, 0.1079, 0.581], ["Ga", 0.3258, 0.9522, 0.1517], ["Al", 0.5147, 0.6272, 0.7543], ["O", 0.9099, 0.2782, 0.9022], ["Al", 0.9322, 0.8058, 0.5595], ["Al", 0.4154, 0.7197, 0.1666], ["O", 0.605, 0.2451, 0.8599], ["O", 0.9088, 0.3543, 0.24], ["O", 0.6369, 0.5811, 0.0176], ["O", 0.189, 0.3267, 0.6214], ["Ga", 0.0724, 0.9804, 0.504], ["O", 0.656, 0.858, 0.982], ["O", 0.3201, 0.6522, 0.0658], ["Al", 0.5089, 0.347, 0.926], ["Ga", 0.7778, 0.3863, 0.3289], ["O", 0.7945, 0.7547, 0.5936], ["O", 0.5671, 0.1624, 0.6582], ["O", 0.5488, 0.165, 0.4044], ["O", 0.6678, 0.6357, 0.778], ["Ga", 0.244, 0.8097, 0.3746], ["Al", 0.6926, 0.1721, 0.3803], ["O", 0.7296, 0.0383, 0.3064], ["O", 0.5687, 0.4011, 0.424], ["O", 0.7185, 0.3705, 0.6868], ["O", 0.0344, 0.6885, 0.789], ["O", 0.4332, 0.3213, 0.6524], ["Ga", 0.0926, 0.3085, 0.4836], ["O", 0.3465, 0.8175, 0.2606], ["O", 0.6681, 0.9179, 0.749], ["Al", 0.9592, 0.4237, 0.926], ["O", 0.7885, 0.2601, 0.453], ["Ga", 0.9312, 0.2071, 0.1866], ["O", 0.576, 0.7378, 0.1923], ["O", 0.2684, 0.7467, 0.7467], ["Ga", 0.5646, 0.5394, 0.3458], ["O", 0.5198, 0.3796, 0.0768], ["O", 0.2842, 0.0448, 0.9941], ["O", 0.7522, 0.0733, 0.8739], ["Ga", 0.8168, 0.3644, 0.5712], ["O", 0.5449, 0.459, 0.8235], ["Ga", 0.6805, 0.7208, 0.075], ["O", 0.4885, 0.0149, 0.8679], ["O", 0.8104, 0.4891, 0.457], ["Al", 0.4109, 0.1594, 0.6198], ["O", 0.3458, 0.0545, 0.2784], ["O", 0.4565, 0.7188, 0.8725], ["Ga", 0.4551, 0.0412, 0.4043], ["O", 0.4258, 0.592, 0.2757], ["O", 0.05, 0.4408, 0.8031], ["O", 0.1013, 0.2027, 0.8114], ["O", 0.1991, 0.8085, 0.9308], ["O", 0.9494, 0.8591, 0.2146], ["O", 0.4097, 0.5642, 0.6576], ["O", 0.8329, 0.7126, 0.065], ["O", 0.1425, 0.9782, 0.8056], ["Ga", 0.2854, 0.5361, 0.3237], ["Al", 0.172, 0.1003, 0.7222], ["O", 0.6854, 0.4993, 0.2425], ["Ga", 0.4452, 0.3126, 0.4044], ["Al", 0.0708, 0.3234, 0.7153], ["O", 0.8379, 0.803, 0.8334], ["Al", 0.5816, 0.3175, 0.7085], ["O", 0.0711, 0.4485, 0.398], ["O", 0.1931, 0.4953, 0.1998], ["O", 0.5359, 0.8978, 0.4137], ["Ga", 0.2932, 0.6708, 0.6153], ["O", 0.2246, 0.5658, 0.8948], ["O", 0.422, 0.8564, 0.0668], ["Ga", 0.034, 0.9874, 0.1599], ["Ga", 0.501, 0.8649, 0.9337], ["Al", 0.7008, 0.7714, 0.7088], ["O", 0.3377, 0.7789, 0.5092], ["O", 0.1884, 0.6568, 0.3837], ["Ga", 0.0242, 0.164, 0.9486], ["O", 0.8064, 0.1563, 0.0818], ["O", 0.3302, 0.4347, 0.4444]]}, "run_times": ["r²SCAN and HSE06 on the channel's crystal in our DFT code (4 atoms): 11 s on 16 vCPUs (Intel Xeon).", "melt, quench and vibrations of the glass with PET-MAD, 6 runs (125 atoms): 1,431 to 3,516 s each on 4 vCPUs (AMD EPYC, Intel Xeon).", "r²SCAN relaxation of the glass in our DFT code, 6 runs (125 atoms): 185 to 654 s each on 16 vCPUs (AMD EPYC, Intel Xeon).", "levels of the glass in our DFT code, once with HSE06 and twice with dielectric-dependent PBE0, 6 runs (125 atoms): 289 to 630 s each on 16 vCPUs (AMD EPYC, Intel Xeon).", "melt and quench of the insulator on the channel with PET-MAD, 10 runs (307 atoms): 743 to 2,523 s each on 16 vCPUs (AMD EPYC, Intel Xeon).", "r²SCAN relaxation of the stack in our DFT code, 10 runs (397 atoms): 287 to 835 s each on 16 vCPUs (AMD EPYC, Intel Xeon)."]}